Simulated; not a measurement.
{"formula": "NaYbP2S6", "space_group": "P-1", "property": "surface energy and work function", "of": {"face": "(0 0 1)", "termination": "S (out of PS), with S at 0.28 Å and P at 1.20 Å beneath it as cut"}, "method": {"name": "r²SCAN+rVV10 on a slab", "program": "dft", "known_error": "In our r²SCAN tests on four faces of Fe and Ni, work functions were 0.25 to 1.0 eV too low, and Fe's mean surface energy matched measurement; other magnets' are untested."}, "notes": ["The slab was started in the crystal's magnetic order, and no other was tried at the face.", "The surface stress is rough: in our test on one face of a metal, it went from 0.8 to 1.9 N/m with the mesh and the thickness.", "The cut isn't flat, but goes round some atoms.", "The cut breaks 8.2 Yb–S (2.94 to 2.96 Å) and 4.1 P–S (2.30 Å) bonds per nm², for the two new faces together.", "The slab is bare and stoichiometric. A learned potential (PET-OMat) chose its cut and starting positions, from which r²SCAN+rVV10 relaxed it, with its middle held. A reconstruction may have been missed, and no other thickness was tried.", "The values leave out spin–orbit coupling.", "The remaining notes are on the crystal's structure and ground state.", "r²SCAN binds trivalent Yb too weakly, by about 0.6 eV for each Yb atom beyond its usual error, and divalent YbCl₂ by 0.4, in our tests against measurement. It also puts Yb's filled 4f levels too high, which narrows the gap of a compound of divalent Yb or closes it."], "caution": "Some of these results are doubtful; see the notes after them.", "structure": {"cell": {"a": 6.693, "b": 7.261, "c": 9.741, "alpha": 88.62, "beta": 77.33, "gamma": 88.92}, "sites": [["Na", "2i", 0.0148, 0.3806, 0.2903], ["Yb", "2i", 0.4286, 0.1221, 0.7148], ["P", "2i", 0.2887, 0.0694, 0.0671], ["P", "2i", 0.4394, 0.3945, 0.4386], ["S", "2i", 0.1725, 0.0061, 0.2682], ["S", "2i", 0.1343, 0.2459, 0.9705], ["S", "2i", 0.1737, 0.3054, 0.5632], ["S", "2i", 0.3414, 0.8087, 0.5712], ["S", "2i", 0.3814, 0.8397, 0.9413], ["S", "2i", 0.4175, 0.5163, 0.2545]], "relaxed_in": "r²SCAN+rVV10", "starting_structure": "a calculated one from the Materials Project", "slab": {"atoms": 40, "thickness_A": 19.0, "surface_cell": {"a": 7.26, "b": 6.69, "gamma": 91.1}}}, "values": {"surface_energy_J_per_m2": null, "work_function_eV": 4.31, "tensile_surface_stress_averaged_over_directions_N_per_m": 0.0, "outer_atoms_move_out_from_slab_middle_A": {"S": -0.74}}, "ground_state": {"method": "r²SCAN+rVV10", "program": "dft", "energy_above_hull_meV_per_atom": 50, "magnetic_order": "ferromagnetic", "kind_of_order_is_decided_in_this_method": false}, "notes_on_the_results": {"notes": ["Relaxed in a learned potential, the crystal would itself distort in this face's cell. That may have lowered the surface energy by up to 0.08 J/m², so it isn't given as a value. The slab's free planes may have distorted too, so its other values are less sure.", "Relaxing moves S atoms by up to 2.3 Å, so the values are of a face that has rearranged, and may no longer end as it was cut.", "The atoms of so soft a crystal can stay where the learned potential left them, with forces under the limit, so the outer atoms' moves are unsure.", "Another cut of this face, which the learned potential puts about as low or lower, wasn't calculated to the end or failed a check.", "The remaining notes are on the crystal's structure and ground state.", "The crystal's relaxation moved far from the starting structure.", "The crystal lies 50 meV per atom above another structure of this formula, a measured one (COD 1526108) in space group P-1 too but with its atoms arranged differently.", "The magnetic order is undecided, since the lowest states are too close to rank with confidence. DFT often gives a metal weak moments that the real one lacks, so this one's may not be real.", "Spin–orbit coupling takes the ground state's density of states at the Fermi level from 0.52 to 0.89 per eV per atom. So large a change may come from a sharp peak, and is then unreliable."]}, "run_times": {"this_property": ["The learned potential PET-OMat, first guess at the structure, which DFT may not use (20 atoms): 16 s on 4 vCPUs (AMD EPYC).", "The learned potential PET-OMat, screening and relaxations of candidate slabs, 4 runs (at most 96 atoms): from 2.2 min (1 face) to 14 min (15 faces) on 16 vCPUs (AMD EPYC), summing to 23 min.", "r²SCAN+rVV10 relaxation in a fixed cell, 4 runs (40 atoms, spin-polarised, cell with vacuum): from 1.9 min (20 k-points, 7 steps) to 8.0 min (30 k-points, 10 steps) on 16 vCPUs (AMD EPYC), summing to 17 min.", "r²SCAN+rVV10 single point, 7 runs (spin-polarised): from 98 s (20 atoms, 480 k-points) to 8.4 min (40 atoms, 72 k-points, cell with vacuum) on 16 vCPUs, summing to 28 min.", "Together these used 18 vCPU-hours.", "These runs were for 4 cuts of its faces together."]}}